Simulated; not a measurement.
{"fragment": "chd", "formula": "C6H8", "covered_by": "F*, 12 in the cell, or 11.8 a nm²", "abbreviations": {"chd": "1,3-cyclohexadiene, C6H8"}, "face": "Ru(0001)", "about": "Part of a network of reactions for the thermal atomic layer deposition of Ru on itself. The slab was cut from the crystal at rev-vdW-DF2's lattice (a = 2.711, c = 4.276 Å), and is 6.4 Å thick, with its lowest 50% of atoms held. In rev-vdW-DF2's tests of this slab with Cl, CO and an adatom, a finer k-mesh than the energies' moved an energy of adsorption by up to 0.01 eV (0.5%), a wider cell (where the site was the same) by 0.01 eV (0.6%), and more held layers by 0.07 eV (3.3%), where the percentages are of those energies' mean size.", "method": "Plane-wave PAW DFT in our DFT code. rev-vdW-DF2 made the structures and vibrations, from starts that learned potentials proposed, and r²SCAN+rVV10, optB88-vdW and RPBE are single points on those structures. optB88-vdW is close kin to rev-vdW-DF2, so their agreement shows little. RPBE has no dispersion, so it binds large fragments too weakly, to the slab and to each other. A star marks what is adsorbed. Energies are electronic, with no zero-point energy unless they say so. PET-MAD ran with D3 dispersion. The slab is Ru64, with its lowest 32 atoms held, in a cell of 1.02 nm² by 25 Å, with a dipole correction. Its k-mesh is 2×2 shifted for structures and 3×3 shifted for energies, which are extrapolated from a Gaussian smearing of 0.2 eV. Each energy had a search for lower electronic states. rev-vdW-DF2's also tested for a magnet, and the other methods have spin only where it found one. In a bond or a structure the slab's atoms are marked (s) and the layer's (l), and z is from the slab's highest atom under the layer alone. Atoms count as bonded within 1.22 times the sum of their covalent radii plus 0.1 Å, and hollows of different stacking aren't told apart. Wavenumbers are with the slab held still, so by the reduced mass the stretch of a bond to one of its atoms is too low, by up to about half where that atom is much the lighter. The layer is held still too, so the stretch of a heavy atom's bond to one of its light atoms can be several times too low. The layer's copies are spectators, and whatever the equation names is added to them. Every structure has that same count, which stay whole on the slab but are arranged anew, and its energy is taken against the layer alone, as its own search arranged it, which needn't be the lowest way. What is added can squeeze the spectators into the rest of a small cell, which can cost more than on a wide face at this coverage. Only a metal atom that is added, bare or in a complex, may bond to spectators, and not if one of its ligands is their like. Any other bond to one counts as another species, and so as another step. Whether such a layer would form, or last at a process's temperature, isn't tested here.", "the_layer_alone_in_rev-vdW-DF2": {"copies_by_their_bonds": {"F to 3 Ru": 8, "F to 1 Ru": 4}}, "known_errors": ["Against 9 binding energies of H, O and small molecules on Ru, Rh and Ir, derived from measurements, the mean absolute error was 0.33 eV (29% of the mean size) in rev-vdW-DF2, 0.49 (43%) in r²SCAN+rVV10, 0.33 (29%) in optB88-vdW and 0.29 (25%) in RPBE. In rev-vdW-DF2, all of them were too strong. RPBE's error is mostly that of NH₃ and two alkanes, which it binds too weakly or not at all. In rev-vdW-DF2, 7 differences between them of over 0.2 eV (0.61 on average) were 25% off, and 100% had the right sign. So rev-vdW-DF2 missed our pass mark (0.2 eV and 25%, with differences under 50% off and 85% right in sign). Trends between faces are barely tested. No measured case had a halogen, a precursor or a large ligand, or was on Mo or a compound.", "That check is of clean faces. Among spectators only two values were checked, water's binding among O on Ru and CO's barrier to burning among O on Rh (with 0.44 of a layer, against the measured 0.5), and the mean absolute error was 0.18 eV (20% of the mean size) in rev-vdW-DF2, 0.33 (37%) in r²SCAN+rVV10, 0.18 (21%) in optB88-vdW and 0.27 (30%) in RPBE. These are too few for a pass.", "A lower arrangement may exist. A fragment that is no step's reactant has seldom had such a start.", "Of 161 random states and tops on covered faces, a search twice as long from another seed found one lower by over 0.1 eV for 29 (18%), by 1.12 eV at most, and only a higher one for 25. It found one for 1 of the 2 that had none.", "In 14 random cases with no spin in the narrower cells, VASP's r²SCAN+rVV10 gave the saddles' heights over their two ends within 0.008 eV of this program's on average (1.0% of their mean size), and 0.04 eV at worst."], "search": "The learned potential PET-MAD relaxed 72 starts, and then 32 changes to the lowest. One more had DFT's state on the clean face, held while the spectators settled. Some were set aside, as it bonded to a spectator (2 starts); a spectator rose out of contact with the slab (2 starts). Another learned potential relaxed the lowest again. DFT relaxed 4 of the proposed structures.", "reaction": "chd(g) → chd*", "its_energy_eV": {"covered": {"rev-vdW-DF2": -1.14, "r²SCAN+rVV10": -1.24, "optB88-vdW": -1.37, "RPBE": -0.44, "range": "0.93 eV, 89% of their mean size (0.23 eV without RPBE)", "signs": "agree"}, "clean": {"rev-vdW-DF2": -2.48, "r²SCAN+rVV10": -2.89, "optB88-vdW": -2.29, "RPBE": -0.72}}, "rise_from_the_clean_face_eV": {"rev-vdW-DF2": 1.33, "r²SCAN+rVV10": 1.65, "optB88-vdW": 0.92, "RPBE": 0.28, "range": "1.37 eV, 131% of their mean size (0.73 eV without RPBE)", "signs": "agree"}, "in_rev-vdW-DF2": {"bonded": "it lies clear of the slab", "bonded_on_the_clean_face": "C to 1 Ru (×3); C to 2 Ru; H to 1 Ru", "bonds_to_the_slab_Å": "none, and the nearest contact is 3.53 Å", "own_bonds_Å": {"C1–C3": 1.43, "C3–C5": 1.37, "C5–C7": 1.48, "C7–C10": 1.53, "C1–C13": 1.37, "C10–C13": 1.48}, "bader_charge_e": 0.65, "bader_charges_e": {"C1": 0.02, "C3": 0.02, "C5": 0.01, "C7": 0.03, "C10": 0.03, "C13": 0.01}, "work_function_eV": {"the_layer_alone": 7.5, "with_it": 5.51}, "moment_of_the_cell_μB": 0.61, "wavenumbers_cm-1": "33 43 58 76 84 108 135 268 454 499 564 631 739 741 838 914 940 951 964 975 981 1082 1125 1156 1169 1196 1307 1320 1350 1377 1391 1433 1519 1571 2843 2856 2949 2959 3080 3089 3102 3113", "to_the_nearest_spectators_Å": ["H12–F(l) 2.23", "H12–F(l) 2.49", "H9–F(l) 2.52"], "structure_Å": "C1 0.00 0.00 4.31; H2 -1.09 0.01 4.30; C3 0.71 1.23 4.11; H4 0.14 2.14 3.89; C5 2.07 1.27 4.16; H6 2.60 2.21 3.98; C7 2.89 0.07 4.48; H8 3.25 0.20 5.53; H9 3.81 0.08 3.88; C10 2.15 -1.26 4.34; H11 2.54 -2.02 5.04; H12 2.37 -1.71 3.35; C13 0.68 -1.18 4.42; H14 0.12 -2.12 4.49; F(l) 1.44 -3.12 1.89; F(l) 4.14 -1.52 1.60; F(l) 4.17 1.59 1.89"}, "notes": ["chd* is bound differently on the clean face (C to 1 Ru (×3); C to 2 Ru; H to 1 Ru), so the two faces' values are of unlike states."], "doubts": ["Some of these results are doubtful; see the notes after them."], "notes_on_the_results": {"doubts": ["chd* has no bond to the surface, but a Bader charge of +0.65 e in rev-vdW-DF2. The energy of such a transfer of charge depends on the cell's area, and these functionals tend to overstate it."]}, "run_times": ["a search for a fragment's layers with the learned potential PET-MAD (88 atoms): 1,569 s on 16 vCPUs (AMD EPYC).", "anneals by molecular dynamics, and relaxations with a learned potential, and not DFT (76 atoms): 120 s on one shared H100.", "relaxations with a learned potential, and not DFT, 2 runs (76 to 90 atoms): 2 to 3 s each on one shared H100.", "rev-vdW-DF2 relaxation of a slab in our DFT code, 8 runs (76 to 90 atoms): 44 to 751 s each on 16 vCPUs (AMD EPYC, Intel Xeon).", "rev-vdW-DF2 single point on a slab in our DFT code, with a search for lower electronic states, 4 runs (76 to 90 atoms): 115 to 2,027 s each on 16 vCPUs (AMD EPYC, Intel Xeon).", "a search for a fragment's poses with the learned potential PET-MAD (78 atoms): 195 s on 16 vCPUs (AMD EPYC).", "a search for a fragment's poses among spectators with the learned potential PET-MAD (90 atoms): 342 s on 16 vCPUs (AMD EPYC).", "a search for spectators' places around a held fragment with the learned potential PET-MAD (90 atoms): 101 s on 16 vCPUs (Intel Xeon).", "r²SCAN+rVV10 single point on a slab in our DFT code, with a search for lower electronic states, 2 runs (76 to 90 atoms): 130 to 1,982 s each on 16 vCPUs (AMD EPYC, Intel Xeon).", "optB88-vdW single point on a slab in our DFT code, with a search for lower electronic states, 2 runs (76 to 90 atoms): 162 to 337 s each on 16 vCPUs (AMD EPYC, Intel Xeon).", "RPBE single point on a slab in our DFT code, with a search for lower electronic states, 2 runs (76 to 90 atoms): 51 to 653 s each on 16 vCPUs (AMD EPYC, Intel Xeon).", "rev-vdW-DF2 force constants of an adsorbate by finite differences in our DFT code, 3 runs (90 atoms): 570 to 1,138 s each on 16 vCPUs (AMD EPYC, Intel Xeon)."]}